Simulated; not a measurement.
{"formula": "InCrSbF6", "space_group": "P1", "property": "a calculation that gave no result", "of": {"calculation": "the peeling of one layer"}, "method": {"name": "the peeling of one layer, for the crystal as relaxed in r²SCAN+U+rVV10 (U = 1 eV on Cr)", "program": "The DFT code for the ground state"}, "notes": ["The remaining notes are on the crystal's structure and ground state.", "In our tests on five chlorides and bromides, the gap in r²SCAN with a U was up to 1.5 eV too narrow. We have tested no fluoride, whose gap may be several eV too narrow.", "r²SCAN+U+rVV10 can choose the wrong magnetic order, or give one to a crystal that really has none."], "caution": "Some of these results are doubtful; see the notes after them.", "structure": {"cell": {"a": 4.595, "b": 5.529, "c": 6.039, "alpha": 110.47, "beta": 93.13, "gamma": 89.45}, "sites": [["In", "1a", 0, 0, 0], ["Cr", "1a", 0.572, 0.3093, 0.7004], ["Sb", "1a", 0.4927, 0.6747, 0.3376], ["F", "1a", 0.3752, 0.3063, 0.2938], ["F", "1a", 0.3557, 0.5721, 0.9405], ["F", "1a", 0.3783, 0.04, 0.7728], ["F", "1a", 0.7405, 0.5886, 0.6018], ["F", "1a", 0.795, 0.0264, 0.4836], ["F", "1a", 0.8381, 0.5346, 0.1654]], "relaxed_in": "r²SCAN+U+rVV10 (U = 1 eV on Cr)", "starting_structure": "a calculated one from the Alexandria database"}, "ground_state": {"method": "r²SCAN+U+rVV10", "program": "dft", "energy_above_hull_meV_per_atom": 259, "magnetic_order": "ferromagnetic", "kind_of_order_is_decided_in_this_method": false}, "notes_on_the_results": {"notes": ["Those differ slightly, which adds to the error of any difference between the runs, and can by itself fail a check.", "One of the crystal's layers was to be taken out into vacuum, but the free layer's band gap or moments differ so much from the crystal's that its magnetic electrons may have settled in another state, so the two energies aren't compared.", "The remaining notes are on the crystal's structure and ground state.", "The crystal's relaxation moved far from the starting structure.", "The magnetic order is undecided, since the lowest states are too close to rank with confidence.", "The gap depends on the order: in r²SCAN+U+rVV10 and on the same k-points, another state, with opposed spins and no net moment, has a gap that is 0.28 eV wider."]}, "run_times": {"this_calculation": ["r²SCAN+U+rVV10 single point (9 atoms, 96 k-points, spin-polarised): 8 s on 16 vCPUs (Intel Xeon).", "r²SCAN+U+rVV10 single point (9 atoms, 16 k-points, spin-polarised, cell with vacuum): 31 s on 4 vCPUs (Intel Xeon).", "r²SCAN+U+rVV10 single point (9 atoms, 16 k-points, spin-polarised, cell with vacuum): 55 s on 16 vCPUs (Intel Xeon).", "Together these used 19 vCPU-minutes."]}}